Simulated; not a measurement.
{"material": "CuPd(110) on AlN(11−20) (wurtzite structure)", "family": "metal films on covalent crystals", "design": {"metal": "CuPd(110)", "substrate": "AlN(11-20)"}, "interface": "CuPd(110) on AlN(11−20) (wurtzite structure)", "metal_structure": "caesium chloride", "model": "A clean film on a clean face, at 0 K. It is strained to a common cell with at least six of its atoms to a layer, and never to a smaller one or a multiple of that, even where the two lattices match, so it usually meets the face at many different sites. The work of adhesion is the work to part them, or twice the metal's surface energy if that is less. The contact angle follows from it by the Young–Dupré equation.", "method": "r²SCAN+rVV10 with PAW at 450 eV, in the DFT code. The learned potential PET-MAD searched for the face's reconstruction and the film's placing, and DFT relaxed the lowest that it found, with the ceramic's lower half held and the film's outer layers rigid. There is no dipole correction. Each material's crystal and surface energy, and an insulator's band edges, were calculated once beforehand, and aren't among this design's timed runs.", "check_against_measurements": {"summary": "This method failed its check. The work of adhesion was compared with published wetting, mostly read at second hand. Nearly all is of liquid drops, whose works were divided by 0.78, the median ratio of the liquids' measured tensions to the calculated surface energies. On 27 pairs, changes were 0.65 J/m² off, where 0.45 was allowed and predicting none gives 0.61, and the values were 0.7 J/m² too high on average, perhaps because the measured faces were oxidised. Changes of metal on one crystal were 0.44 off, against 0.70, and changes of crystal 0.92, against 0.36. The angle was not scored, and the height and the barrier are unchecked. Only six of the listed crystals were compared, and no film of Sb, Bi or a compound.", "properties": {}}, "known_limit": "The work to part is the strained film's, while the metal's surface energy is the unstrained one. The contact angle, the cap on the work of adhesion and any interface energy therefore mix the two, and may be biased where the strain changes the film's area by over 5%, as it does in this cell. The size of that bias wasn't calculated.", "warnings": ["The film is perfectly ordered, and none of its elements is let gather at a face. Its contact angle is only formal."], "work_of_adhesion_J_per_m2": 2.25, "work_to_part_J_per_m2": 2.25, "work_to_part_before_sides_relax_J_per_m2": 2.73, "work_to_part_by_PET_MAD_J_per_m2": 1.77, "given_back_as_sides_relax_J_per_m2": {"film": 0.16, "ceramic": 0.32}, "contact_angle_degrees": 81, "metal_surface_energy_J_per_m2": 1.95, "ceramic_surface_energy_mean_of_both_faces_J_per_m2": 2.71, "first_layer_above_highest_ceramic_atom_angstrom": 2.02, "first_layer_to_nearest_ceramic_atom": {"Cu–Al": {"least_angstrom": 2.47, "mean_angstrom": 2.58, "film_atoms": 6, "film_atoms_near_the_least": 6, "near_means_within_angstrom": 0.35}, "Cu–N": {"least_angstrom": 1.97, "mean_angstrom": 2.48, "film_atoms": 6, "film_atoms_near_the_least": 4, "near_means_within_angstrom": 0.35}, "Pd–Al": {"least_angstrom": 2.39, "mean_angstrom": 2.56, "film_atoms": 6, "film_atoms_near_the_least": 5, "near_means_within_angstrom": 0.35}, "Pd–N": {"least_angstrom": 2.14, "mean_angstrom": 2.7, "film_atoms": 6, "film_atoms_near_the_least": 2, "near_means_within_angstrom": 0.35}}, "in_the_top_angstrom_of_a_cell_of_the_bare_face": "2 N and 2 Al", "area_angstrom2": 80.2, "film_principal_strains": [0.0462, 0.0267], "angle_as_laid_between_film_shortest_in_plane_bond_and_face_shortest_repeat_degrees": 19.8, "k_mesh": [5, 2, 1], "electron_barrier_with_HSE06_edges_eV": 3.31, "ceramic_HSE06_gap_on_its_mesh_eV": 5.63, "barrier_range_over_the_middle_atoms_eV": 0.14, "barrier_definition": "The bulk's HSE06 conduction edge, lined up on the electrostatic potential at the slab's middle atoms, less the slab's r²SCAN+rVV10 Fermi level. The range is the span of those atoms' line-ups. That span is between single sites of a thin, relaxed slab, and isn't the mean's error. In 173 test designs the innermost atoms alone moved the mean by at most about 0.25 eV.", "bulk_HSE06_and_r2SCAN_edges_seconds_on_16_CPUs": 20, "crystals": ["CuPd is indexed in Pm-3m, with a = 2.966 Å, as DFT relaxed it. It started from the Crystallography Open Database's entry 9008813, which PET-MAD relaxed first."], "structure_relaxed_by_PET_MAD": {"cell_angstrom": [[-5.374, 0.0, 0.0], [0.0, -14.918, 0.0], [0.0, 0.0, 27.016]], "elements": ["Al", "Al", "Al", "Al", "Al", "Al", "N", "N", "N", "N", "N", "N", "Al", "Al", "Al", "N", "N", "N", "Al", "Al", "Al", "N", "N", "N", "Al", "Al", "Al", "N", "N", "N", "Al", "Al", "Al", "N", "N", "N", "Al", "Al", "Al", "Al", "Al", "Al", "N", "N", "N", "N", "N", "N", "Al", "Al", "Al", "Al", "Al", "Al", "N", "N", "N", "N", "N", "N", "Al", "Al", "Al", "N", "N", "N", "Al", "Al", "Al", "N", "N", "N", "Pd", "Pd", "Pd", "Pd", "Pd", "Pd", "Cu", "Cu", "Cu", "Cu", "Cu", "Cu", "Pd", "Pd", "Pd", "Pd", "Pd", "Pd", "Cu", "Cu", "Cu", "Cu", "Cu", "Cu", "Pd", "Pd", "Pd", "Pd", "Pd", "Pd", "Cu", "Cu", "Cu", "Cu", "Cu", "Cu", "Pd", "Pd", "Pd", "Pd", "Pd", "Pd", "Cu", "Cu", "Cu", "Cu", "Cu", "Cu"], "positions_angstrom": [[-0.736, -10.03, 5.665], [-0.736, -5.057, 5.665], [-0.736, -0.084, 5.665], [-4.64, -7.544, 5.665], [-4.64, -2.571, 5.665], [-4.64, -12.517, 5.665], [-0.895, -6.821, 5.5], [-0.895, -1.849, 5.5], [-0.895, -11.794, 5.5], [-4.481, -9.308, 5.5], [-4.481, -4.335, 5.5], [-4.481, -14.28, 5.5], [-3.575, -9.928, 6.987], [-3.575, -4.956, 6.987], [-3.575, -14.901, 6.987], [-3.582, -6.853, 7.018], [-3.582, -1.881, 7.018], [-3.582, -11.826, 7.018], [-1.8, -7.442, 6.987], [-1.8, -2.469, 6.987], [-1.8, -12.414, 6.987], [-1.794, -9.339, 7.019], [-1.794, -4.367, 7.019], [-1.794, -14.312, 7.019], [-0.896, -9.942, 8.59], [-0.896, -4.969, 8.59], [-0.896, -14.914, 8.59], [-0.896, -6.867, 8.59], [-0.896, -1.894, 8.59], [-0.896, -11.84, 8.59], [-4.479, -7.456, 8.59], [-4.479, -2.483, 8.59], [-4.479, -12.428, 8.59], [-4.479, -9.353, 8.59], [-4.479, -4.38, 8.59], [-4.479, -14.326, 8.59], [-3.574, -9.946, 10.128], [-3.595, -4.972, 10.139], [-3.57, -14.914, 10.126], [-1.799, -7.452, 10.133], [-1.801, -2.487, 10.128], [-1.781, -12.432, 10.136], [-3.593, -6.871, 10.143], [-3.59, -1.891, 10.144], [-3.572, -11.843, 10.148], [-1.785, -9.354, 10.139], [-1.802, -4.383, 10.15], [-1.778, -14.328, 10.147], [-0.874, -9.963, 11.687], [-0.918, -4.965, 11.732], [-0.859, -14.913, 11.7], [-4.508, -7.472, 11.694], [-4.505, -2.477, 11.703], [-4.451, -12.431, 11.724], [-0.894, -6.849, 11.701], [-0.905, -1.879, 11.692], [-0.856, -11.844, 11.692], [-4.486, -9.361, 11.695], [-4.521, -4.356, 11.688], [-4.454, -14.314, 11.696], [-3.524, -9.988, 13.156], [-3.606, -4.989, 13.175], [-3.49, -0.006, 13.154], [-3.57, -6.82, 13.133], [-3.607, -1.845, 13.217], [-3.516, -11.832, 13.237], [-1.87, -7.49, 13.144], [-1.868, -2.497, 13.155], [-1.756, -12.454, 13.205], [-1.826, -9.316, 13.122], [-1.858, -4.332, 13.228], [-1.737, -14.306, 13.236], [-3.56, -6.835, 15.271], [-5.057, -19.254, 15.22], [-1.738, -9.254, 15.259], [-3.618, -14.22, 15.484], [-5.644, -11.733, 15.192], [-1.617, -16.756, 15.484], [-4.503, -9.297, 15.402], [-6.178, -6.756, 15.395], [-3.065, -11.678, 15.236], [-4.34, -16.725, 15.071], [-6.249, -14.347, 15.04], [-2.273, -19.299, 15.229], [-5.332, -8.023, 17.426], [-1.777, -5.546, 17.408], [-3.494, -10.496, 17.409], [-5.307, -15.477, 17.274], [-1.811, -12.963, 17.255], [-3.467, -18.0, 17.261], [-2.638, -8.024, 17.357], [-4.439, -5.556, 17.362], [-6.212, -10.501, 17.36], [-2.635, -15.485, 17.43], [-4.57, -12.902, 17.359], [-6.111, -18.05, 17.38], [-3.506, -6.759, 19.419], [-5.298, -19.191, 19.419], [-1.714, -9.245, 19.419], [-3.506, -14.218, 19.419], [-5.298, -11.732, 19.419], [-1.714, -16.704, 19.419], [-4.402, -9.245, 19.419], [-6.193, -6.759, 19.419], [-2.61, -11.732, 19.419], [-4.402, -16.704, 19.419], [-6.193, -14.218, 19.419], [-2.61, -19.19, 19.419], [-5.298, -8.002, 21.516], [-1.714, -5.516, 21.516], [-3.506, -10.488, 21.516], [-5.298, -15.461, 21.516], [-1.714, -12.975, 21.516], [-3.506, -17.947, 21.516], [-2.61, -8.002, 21.516], [-4.402, -5.516, 21.516], [-6.193, -10.488, 21.516], [-2.61, -15.461, 21.516], [-4.402, -12.975, 21.516], [-6.193, -17.947, 21.516]]}, "structure_relaxed_by_DFT": {"cell_angstrom": [[-5.374, 0.0, 0.0], [0.0, -14.918, 0.0], [0.0, 0.0, 27.016]], "elements": ["Al", "Al", "Al", "Al", "Al", "Al", "N", "N", "N", "N", "N", "N", "Al", "Al", "Al", "N", "N", "N", "Al", "Al", "Al", "N", "N", "N", "Al", "Al", "Al", "N", "N", "N", "Al", "Al", "Al", "N", "N", "N", "Al", "Al", "Al", "Al", "Al", "Al", "N", "N", "N", "N", "N", "N", "Al", "Al", "Al", "Al", "Al", "Al", "N", "N", "N", "N", "N", "N", "Al", "Al", "Al", "N", "N", "N", "Al", "Al", "Al", "N", "N", "N", "Pd", "Pd", "Pd", "Pd", "Pd", "Pd", "Cu", "Cu", "Cu", "Cu", "Cu", "Cu", "Pd", "Pd", "Pd", "Pd", "Pd", "Pd", "Cu", "Cu", "Cu", "Cu", "Cu", "Cu", "Pd", "Pd", "Pd", "Pd", "Pd", "Pd", "Cu", "Cu", "Cu", "Cu", "Cu", "Cu", "Pd", "Pd", "Pd", "Pd", "Pd", "Pd", "Cu", "Cu", "Cu", "Cu", "Cu", "Cu"], "positions_angstrom": [[-0.736, -10.03, 5.665], [-0.736, -5.057, 5.665], [-0.736, -0.084, 5.665], [-4.64, -7.544, 5.665], [-4.64, -2.571, 5.665], [-4.64, -12.517, 5.665], [-0.895, -6.821, 5.5], [-0.895, -1.849, 5.5], [-0.895, -11.794, 5.5], [-4.481, -9.308, 5.5], [-4.481, -4.335, 5.5], [-4.481, -14.28, 5.5], [-3.575, -9.928, 6.987], [-3.575, -4.956, 6.987], [-3.575, -14.901, 6.987], [-3.582, -6.853, 7.018], [-3.582, -1.881, 7.018], [-3.582, -11.826, 7.018], [-1.8, -7.442, 6.987], [-1.8, -2.469, 6.987], [-1.8, -12.414, 6.987], [-1.794, -9.339, 7.019], [-1.794, -4.367, 7.019], [-1.794, -14.312, 7.019], [-0.896, -9.942, 8.59], [-0.896, -4.969, 8.59], [-0.896, -14.914, 8.59], [-0.896, -6.867, 8.59], [-0.896, -1.894, 8.59], [-0.896, -11.84, 8.59], [-4.479, -7.456, 8.59], [-4.479, -2.483, 8.59], [-4.479, -12.428, 8.59], [-4.479, -9.353, 8.59], [-4.479, -4.38, 8.59], [-4.479, -14.326, 8.59], [-3.575, -9.947, 10.131], [-3.598, -4.975, 10.138], [-3.571, -14.914, 10.127], [-1.799, -7.456, 10.135], [-1.805, -2.488, 10.128], [-1.779, -12.433, 10.137], [-3.59, -6.872, 10.13], [-3.592, -1.891, 10.138], [-3.569, -11.843, 10.138], [-1.788, -9.355, 10.126], [-1.809, -4.383, 10.136], [-1.779, -14.328, 10.141], [-0.88, -9.96, 11.682], [-0.928, -4.968, 11.718], [-0.859, -14.914, 11.698], [-4.503, -7.475, 11.686], [-4.514, -2.481, 11.696], [-4.446, -12.427, 11.72], [-0.89, -6.849, 11.683], [-0.909, -1.878, 11.679], [-0.85, -11.842, 11.676], [-4.491, -9.361, 11.682], [-4.534, -4.357, 11.667], [-4.458, -14.31, 11.681], [-3.545, -9.967, 13.178], [-3.637, -4.989, 13.174], [-3.502, 0.006, 13.155], [-3.549, -6.812, 13.092], [-3.605, -1.832, 13.18], [-3.494, -11.819, 13.202], [-1.846, -7.478, 13.16], [-1.868, -2.494, 13.156], [-1.732, -12.439, 13.209], [-1.846, -9.304, 13.084], [-1.894, -4.325, 13.174], [-1.747, -14.294, 13.204], [-3.567, -6.848, 15.236], [-5.005, -19.234, 15.194], [-1.709, -9.235, 15.222], [-3.652, -14.188, 15.43], [-5.638, -11.746, 15.154], [-1.599, -16.756, 15.44], [-4.487, -9.31, 15.363], [-6.17, -6.725, 15.338], [-3.069, -11.668, 15.19], [-4.318, -16.708, 15.022], [-6.296, -14.346, 15.005], [-2.192, -19.313, 15.154], [-5.337, -8.024, 17.335], [-1.779, -5.537, 17.332], [-3.497, -10.504, 17.344], [-5.31, -15.47, 17.215], [-1.81, -12.962, 17.193], [-3.455, -18.0, 17.197], [-2.64, -8.028, 17.296], [-4.437, -5.567, 17.307], [-6.217, -10.496, 17.296], [-2.645, -15.478, 17.343], [-4.57, -12.907, 17.306], [-6.096, -18.044, 17.315], [-3.51, -6.762, 19.323], [-5.301, -19.193, 19.323], [-1.718, -9.248, 19.323], [-3.51, -14.22, 19.323], [-5.301, -11.734, 19.323], [-1.718, -16.707, 19.323], [-4.406, -9.248, 19.323], [-6.197, -6.761, 19.323], [-2.614, -11.734, 19.323], [-4.406, -16.707, 19.323], [-6.197, -14.22, 19.323], [-2.614, -19.193, 19.323], [-5.301, -8.005, 21.421], [-1.718, -5.518, 21.421], [-3.51, -10.491, 21.421], [-5.301, -15.464, 21.421], [-1.718, -12.977, 21.421], [-3.51, -17.95, 21.421], [-2.614, -8.005, 21.421], [-4.406, -5.518, 21.421], [-6.197, -10.491, 21.421], [-2.614, -15.464, 21.421], [-4.406, -12.977, 21.421], [-6.197, -17.95, 21.421]]}, "run_times": ["search of a film's placings with PET-MAD (120 atoms): 64 s on 16 vCPUs (AMD EPYC).", "r²SCAN+rVV10 relaxation of a slab, 5 runs (48 to 120 atoms): 48 to 595 s each on 16 vCPUs (AMD EPYC, Intel Xeon).", "r²SCAN+rVV10 levels of a slab (120 atoms): 79 s on 16 vCPUs (AMD EPYC)."]}